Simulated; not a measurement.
{"formula": "Ti2(PO4)3", "space_group": "R-3c", "property": "orbital make-up of the electronic states", "method": {"name": "r²SCAN, with Löwdin's projections of the states", "program": "our DFT code", "known_error": "In our tests on 61 crystals, our DFT code and VASP agreed within 0.05 eV on a centre and 1 point on a share nine times in ten, but another choice of orbitals often changes a share by 10 to 60% of itself, and typically moves a centre by 0.1 eV, or by 0.3 for an early metal's d and 0.7 for a metal's p."}, "notes": ["Our DFT code projects the states on free atoms' orbitals, made orthogonal by Löwdin's method, and our own script averages over energy, so counts and shares are approximate.", "A shell's centre is the mean energy of the middle 80% of its filled states, over all its element's atoms, and its marks are the means around their 10% and 90% points. Its count includes its share of the bonds, so a formally empty shell has one too.", "What a shell has below the lowest energy that is counted, as in the 2s bands of N, O and F, is left out, so its count can be short.", "Energies are from the Fermi level, and states are counted down to −12 eV. A shell may have gaps between its marks, so its centre is a mean and needn't be a level. Weight in a distant band can pull a mark far out, and the centre too.", "Densities of states are of both spins, and are converged to about 5%, except beside narrow peaks and in dips. Those at the Fermi level are averaged over about 0.1 eV, so beside a steep edge they take in its tail.", "The rest of the states lies in shells that aren't named, such as most elements' outer s, or in no orbital, as between the atoms. Most metals' empty p shells aren't projected on, so their neighbours' counts and shares take in part of that weight.", "The remaining notes are on the crystal's structure and ground state.", "r²SCAN can give a metal moments that are too large, or that the real one lacks, and can choose the wrong order."], "caution": "The crystal's structure or ground state is in some doubt; see the notes after the results.", "values": {"filled_shells": {"Ti 3d": {"electrons_per_atom": 1.9, "centre_eV": -3.95, "lower_mark_eV": -7.2, "upper_mark_eV": -1.3}, "P 3p": {"electrons_per_atom": 1.0, "centre_eV": -5.11, "lower_mark_eV": -6.2, "upper_mark_eV": -2.2}, "O 2p": {"electrons_per_atom": 4.9, "centre_eV": -2.88, "lower_mark_eV": -6.4, "upper_mark_eV": -0.5}}, "states_at_the_fermi_level_per_eV_per_atom": 0.43, "mean_states_per_eV_per_atom_in_ranges_from_the_fermi_level": {"−1.5 to 0 eV": 0.64, "−0.3 to 0 eV": 0.68, "0 to 0.3 eV": 0.2, "0 to 1.5 eV": 0.04}, "shares_at_the_fermi_level_percent": {"O 2p": 98, "Ti 3d": 1, "the rest": 1}, "states_at_the_fermi_level_per_eV_per_atom_of_its_element": {"Ti 3d": 0.031, "P 3p": 0.004, "O 2p": 0.6}}, "structure": {"cell": {"a": 8.575, "c": 21.917}, "sites": [["Ti", "12c", 0, 0, 0.1409], ["P", "18e", 0.2816, 0, 0.25], ["O", "36f", 0.0312, 0.1964, 0.1937], ["O", "36f", 0.0314, 0.1989, 0.9076]], "relaxed_in": "r²SCAN", "starting_structure": "a calculated one from the Materials Project"}, "ground_state": {"method": "r²SCAN", "program": "our DFT code", "energy_above_hull_meV_per_atom": 55, "magnetic_order": "ferromagnetic", "kind_of_order_is_decided_in_this_method": false}, "notes_on_the_results": {"notes": ["Within 1.5 eV of the Fermi level the density of states, per eV and atom and averaged over about 0.1 eV, is highest (0.85) at −0.35 eV. Within 1.5 eV of the Fermi level it is lowest (0.000) at the upper end of that range.", "The remaining notes are on the crystal's structure and ground state.", "The magnetic order is undecided, since the lowest states are too close to rank with confidence.", "The ground state's Fermi level lies about 0.2 eV below a gap of about 3.1 eV, with 2 holes between them for every 34 atoms. The crystal's carriers and moments are those of holes in its anions' p bands. A functional without exact exchange spreads such holes too far, and so can a hybrid on the same symmetric structure. A real crystal would probably trap them, on single anions or in bonds between two, and not be a magnetic metal."]}, "run_times": {"this_property": ["Our DFT code, r²SCAN single point with density of states (34 atoms, 5×5×5 k-mesh, 10×10×10 k-mesh for the density of states, spin-polarised): 2.1 min on 16 vCPUs (AMD EPYC)."]}}